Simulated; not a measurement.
{"formula": "Mg2CuAuBi2", "space_group": "Pm", "property": "electric field gradients and quadrupole couplings", "method": {"name": "r²SCAN", "program": "dft", "known_error": "These runs use's own PAW data, which differ from the ground state's."}, "notes": ["Spin–orbit coupling is left out, which can move the gradients at and beside Au and Bi. In our tests it moved some heavy elements' by next to nothing, and Bi's in Bi₂Se₃ by over half."], "caution": "Some of these results are doubtful; see the notes after them.", "structure": {"cell": {"a": 7.974, "b": 4.605, "c": 15.277, "beta": 100.15}, "sites": [["Mg", "1a", 0, 0, 0], ["Mg", "1a", 0.2476, 0, 0.7441], ["Mg", "1a", 0.4954, 0, 0.4904], ["Mg", "1a", 0.7468, 0, 0.2452], ["Mg", "1b", 0.0084, 0.5, 0.4966], ["Mg", "1b", 0.2562, 0.5, 0.2491], ["Mg", "1b", 0.5072, 0.5, 0.0011], ["Mg", "1b", 0.7598, 0.5, 0.7472], ["Cu", "1a", 0.0635, 0, 0.1853], ["Cu", "1a", 0.5658, 0, 0.6819], ["Cu", "1a", 0.8127, 0, 0.4321], ["Cu", "1b", 0.5657, 0.5, 0.1867], ["Au", "1a", 0.3191, 0, 0.9383], ["Au", "1b", 0.065, 0.5, 0.6814], ["Au", "1b", 0.317, 0.5, 0.433], ["Au", "1b", 0.8137, 0.5, 0.9371], ["Bi", "1a", 0.1099, 0, 0.3668], ["Bi", "1a", 0.3783, 0, 0.1315], ["Bi", "1a", 0.6238, 0, 0.8625], ["Bi", "1a", 0.8592, 0, 0.6133], ["Bi", "1b", 0.1285, 0.5, 0.8725], ["Bi", "1b", 0.3954, 0.5, 0.6262], ["Bi", "1b", 0.643, 0.5, 0.3698], ["Bi", "1b", 0.8806, 0.5, 0.1309]], "relaxed_in": "r²SCAN", "starting_structure": "a calculated one from the Open Quantum Materials Database"}, "values": {"sites": {"Mg1": {"Vzz_1e21_V_per_m2": -0.28, "asymmetry": 0.8, "isotope": "25Mg", "quadrupole_coupling_size_MHz": 1.35, "highest_NQR_line_MHz": 0.368}, "Mg2": {"Vzz_1e21_V_per_m2": -0.5, "asymmetry": 0.96, "isotope": "25Mg", "quadrupole_coupling_size_MHz": 2.39, "highest_NQR_line_MHz": 0.636}, "Mg3": {"Vzz_1e21_V_per_m2": 0.76, "asymmetry": 0.79, "isotope": "25Mg", "quadrupole_coupling_size_MHz": 3.64, "highest_NQR_line_MHz": 0.995}, "Mg4": {"Vzz_1e21_V_per_m2": 0.23, "asymmetry": 0.39, "isotope": "25Mg", "quadrupole_coupling_size_MHz": 1.1, "highest_NQR_line_MHz": 0.321}, "Mg5": {"Vzz_1e21_V_per_m2": -0.61, "asymmetry": 0.79, "isotope": "25Mg", "quadrupole_coupling_size_MHz": 2.95, "highest_NQR_line_MHz": 0.809}, "Mg6": {"Vzz_1e21_V_per_m2": -0.52, "asymmetry": 0.19, "isotope": "25Mg", "quadrupole_coupling_size_MHz": 2.49, "highest_NQR_line_MHz": 0.741}, "Mg7": {"Vzz_1e21_V_per_m2": -0.28, "asymmetry": 0.99, "isotope": "25Mg", "quadrupole_coupling_size_MHz": 1.34, "highest_NQR_line_MHz": 0.355}, "Mg8": {"Vzz_1e21_V_per_m2": 0.51, "asymmetry": 0.93, "isotope": "25Mg", "quadrupole_coupling_size_MHz": 2.47, "highest_NQR_line_MHz": 0.661}, "Cu1": {"Vzz_1e21_V_per_m2": 0.29, "asymmetry": 0.63, "isotope": "63Cu", "quadrupole_coupling_size_MHz": 1.52, "highest_NQR_line_MHz": 0.808}, "Cu2": {"Vzz_1e21_V_per_m2": 0.3, "asymmetry": 0.06, "isotope": "63Cu", "quadrupole_coupling_size_MHz": 1.57, "highest_NQR_line_MHz": 0.787}, "Cu3": {"Vzz_1e21_V_per_m2": 0.38, "asymmetry": 0.37, "isotope": "63Cu", "quadrupole_coupling_size_MHz": 2.02, "highest_NQR_line_MHz": 1.03}, "Cu4": {"Vzz_1e21_V_per_m2": -0.57, "asymmetry": 0.35, "isotope": "63Cu", "quadrupole_coupling_size_MHz": 3.05, "highest_NQR_line_MHz": 1.55}, "Au1": {"Vzz_1e21_V_per_m2": -1.55, "asymmetry": 0.73, "isotope": "197Au", "quadrupole_coupling_size_MHz": 20.5, "highest_NQR_line_MHz": 11.1}, "Au2": {"Vzz_1e21_V_per_m2": -0.86, "asymmetry": 0.07, "isotope": "197Au", "quadrupole_coupling_size_MHz": 11.4, "highest_NQR_line_MHz": 5.7}, "Au3": {"Vzz_1e21_V_per_m2": 0.9, "asymmetry": 0.74, "isotope": "197Au", "quadrupole_coupling_size_MHz": 11.9, "highest_NQR_line_MHz": 6.49}, "Au4": {"Vzz_1e21_V_per_m2": -0.97, "asymmetry": 0.33, "isotope": "197Au", "quadrupole_coupling_size_MHz": 12.9, "highest_NQR_line_MHz": 6.56}, "Bi1": {"Vzz_1e21_V_per_m2": -17.7, "asymmetry": 0.81, "Vzz_axis": "at 32° to its shortest bond (to Cu)", "isotope": "209Bi", "quadrupole_coupling_size_MHz": 180, "highest_NQR_line_MHz": 28.4}, "Bi2": {"Vzz_1e21_V_per_m2": 14.9, "asymmetry": 0.16, "Vzz_axis": "towards a neighbouring Au", "isotope": "209Bi", "quadrupole_coupling_size_MHz": 152, "highest_NQR_line_MHz": 25.3}, "Bi3": {"Vzz_1e21_V_per_m2": -12.1, "asymmetry": 0.15, "Vzz_axis": "towards a neighbouring Cu", "isotope": "209Bi", "quadrupole_coupling_size_MHz": 123, "highest_NQR_line_MHz": 20.5}, "Bi4": {"Vzz_1e21_V_per_m2": -17.4, "asymmetry": 0.89, "Vzz_axis": "at 29° to its shortest bond (to Cu)", "isotope": "209Bi", "quadrupole_coupling_size_MHz": 177, "highest_NQR_line_MHz": 27.6}, "Bi5": {"Vzz_1e21_V_per_m2": 4.97, "asymmetry": 0.19, "Vzz_axis": "along c (towards a neighbouring Au)", "isotope": "209Bi", "quadrupole_coupling_size_MHz": 50.7, "highest_NQR_line_MHz": 8.43}, "Bi6": {"Vzz_1e21_V_per_m2": -17.9, "asymmetry": 0.93, "Vzz_axis": "along b", "isotope": "209Bi", "quadrupole_coupling_size_MHz": 183, "highest_NQR_line_MHz": 28.2}, "Bi7": {"Vzz_1e21_V_per_m2": 20.0, "asymmetry": 0.16, "Vzz_axis": "towards a neighbouring Au", "isotope": "209Bi", "quadrupole_coupling_size_MHz": 204, "highest_NQR_line_MHz": 34.0}, "Bi8": {"Vzz_1e21_V_per_m2": 17.5, "asymmetry": 0.05, "Vzz_axis": "towards a neighbouring Au", "isotope": "209Bi", "quadrupole_coupling_size_MHz": 179, "highest_NQR_line_MHz": 29.8}}}, "ground_state": {"method": "r²SCAN", "program": "dft", "energy_above_hull_meV_per_atom": 45, "magnetic_order": "none"}, "notes_on_the_results": {"notes": ["The gradients are for atoms at rest. Vzz is the tensor's principal value of largest size. A coupling is the size of eQVzz/h, for the isotope's tabulated quadrupole moment Q (Stone, IAEA, INDC(NDS)-0833, 2021, and for Bi arXiv:2503.19488). A site's number counts its element's sites in the structure's order.", "At Bi5, a coarser mesh of k-points changes the gradient by 9%.", "By Löwdin's projections in the DFT code, Bi1's p orbital along the axis of Vzz holds 1.46 electrons, and the two across it 1.39 each on average; Bi6's p orbital along the axis of Vzz holds 1.45 electrons, and the two across it 1.38 each on average; Bi7's p orbital along the axis of Vzz holds 1.38 electrons, and the two across it 1.46 each on average. These counts move charge from anions to cations, so they compare only between sites with like neighbours, and to about 0.03 electron. In our tests an imbalance of under 0.2 electron followed the gradient poorly.", "The gradient at Au1, Au2, Au3 and Au4 is less sure than the known error says. Those of linear gold(I) were 11 to 38% too small, and those of square-planar gold(III) up to 1.9 mm/s off, most of all where the measured one is near zero.", "At Mg1, Mg2, Mg3, Mg4, Mg5, Mg6, Mg7, Mg8, Cu1, Cu2, Cu3, Cu4, Au1, Au2, Au3 and Au4, a coarser mesh of k-points may change the gradient by up to a quarter, or by 0.04 × 10²¹ V/m² where it is small.", "Where the asymmetry is near 1, Vzz's sign and axis say little."]}, "run_times": {"this_property": ["r²SCAN single point with electric field gradients (24 atoms, 336 k-points): 4.6 min on 16 vCPUs (Intel Xeon).", "r²SCAN single point with electric field gradients on a coarser k-mesh as a check (24 atoms, 180 k-points): 4.5 min on 16 vCPUs (Intel Xeon).", "r²SCAN single point (24 atoms, 180 k-points): 3.2 min on 16 vCPUs (Intel Xeon).", "Together these used 3.3 vCPU-hours."]}}